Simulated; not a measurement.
{"formula": "ErAgTe2", "space_group": "P-42_1m", "property": "electric field gradients and quadrupole couplings", "method": {"name": "r²SCAN+rVV10", "program": "our DFT code", "known_error": "In our tests on 74 crystals, 83 quadrupole couplings of various elements lay typically 10% from the measured ones, and within 25% four times in five, though small ones can be far off."}, "notes": ["The gradients are for atoms at rest. Vzz is the tensor's principal value of largest size.", "Spin–orbit coupling is left out, which can move the gradients at and beside Te. In our tests it moved some heavy elements' by next to nothing, and Bi's in Bi₂Se₃ by over half.", "The remaining notes are on the crystal's structure and ground state.", "Only estimates put some other structures of this formula higher, so one may still be lower. They rest partly on a stored DFT result in VASP's r²SCAN+rVV10, shifted by a fit to the scale of our DFT code's r²SCAN+rVV10, and partly on a structure that a learned potential relaxed, and DFT didn't.", "Er is calculated as trivalent, with its 4f electrons held in the core, so their moment and levels are left out. Its PAW file is pslibrary's, regenerated with an added f projector that was set by agreement with VASP.", "r²SCAN+rVV10 puts Cu's and Ag's filled d levels too high, so such a compound's gap is typically 0.6 to 1.1 eV too narrow, and can close.", "The ground state's values with spin–orbit coupling are our DFT code's without it, plus the changes that VASP finds in r²SCAN, since our DFT code can't add it with our PAW files that hold 4f electrons in the core."], "caution": "Some of these results are doubtful; see the notes after them.", "structure": {"cell": {"a": 7.056, "c": 4.588}, "sites": [["Ag", "2a", 0, 0, 0], ["Er", "2c", 0, 0.5, 0.1968], ["Te", "4e", 0.2026, 0.7026, 0.7096]], "relaxed_in": "r²SCAN+rVV10", "starting_structure": "a calculated one from the Materials Project"}, "values": {"sites": {"Ag": {"Vzz_1e21_V_per_m2": 4.43, "asymmetry": 0.0, "Vzz_axis": "along c"}, "Er": {"Vzz_1e21_V_per_m2": null}, "Te": {"Vzz_1e21_V_per_m2": 11.8, "asymmetry": 0.92}}}, "ground_state": {"method": "r²SCAN+rVV10", "program": "our DFT code", "energy_above_hull_meV_per_atom": 0, "magnetic_order_without_4f_moments": "none"}, "notes_on_the_results": {"notes": ["In 10²¹ V/m², Vzz comes out as −1.82 (asymmetry 0.93) at Er. That isn't given as a value, since the 4f electrons are frozen as a round shell, which leaves out their own gradient.", "By Löwdin's projections, Ag's d orbitals hold 9.89 electrons, and dxy + dx²−y² − (dxz + dyz)/2 − dz² is −0.02, with z along the axis of Vzz. These counts move charge from anions to cations, so they compare only between sites with like neighbours, and to about 0.03 electron. A positive imbalance makes Vzz more positive, but uneven p orbitals, which aren't counted, often outweigh it.", "Where the asymmetry is near 1, Vzz's sign and axis say little."]}, "run_times": {"this_property": ["Our DFT code, r²SCAN+rVV10 single point with electric field gradients (8 atoms, 160 k-points): 17 s on 4 vCPUs (AMD EPYC).", "Our DFT code, r²SCAN+rVV10 single point (8 atoms, 160 k-points): 21 s on 4 vCPUs (AMD EPYC).", "Together these used 2.5 vCPU-minutes."]}}